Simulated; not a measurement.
{"formula": "Tl3TmSc2Se6", "space_group": "C2/m", "property": "refractive index and optical absorption", "method": {"name": "r²SCAN+rVV10 by independent particles, moved to HSE06's gap, without excitons, local fields, phonons or spin–orbit coupling", "program": "our DFT code", "known_error": "We have no test with 4f electrons held in the core, and in our tests on 54 other crystals with direct gaps over 1.2 eV, it missed the refractive index measured below the gap by 3% on average."}, "notes": ["If p, d or f levels of Tl form a band edge, spin–orbit coupling mixes them, which can brighten a weak or forbidden transition, though not one that parity forbids, and can shrink the spread between polarisations. The 4f electrons of Tm are held in the core, so every transition from or to them is missing, and the real crystal can absorb light below these onsets.", "The onsets share the error of HSE06's gap. In our tests on six semiconductors with 4f electrons in the core, HSE06's gap was narrower than the measured one, mostly an edge of absorption, by 0.35 eV on average and by up to 0.6.", "Coordinates of k are in the reciprocal axes of the conventional cell.", "The remaining notes are on the crystal's structure and ground state.", "Tm is calculated as trivalent, with its 4f electrons held in the core, so their moment and levels are left out. Its PAW file is pslibrary's, regenerated with an added f projector that was set by agreement with VASP.", "Tm's empty 4f level may really lie below the conduction band, and narrow the gap.", "Without spin–orbit coupling, a narrow gap in r²SCAN+rVV10 of a compound of Sb, Te, Hg or Tl can be too wide as well as too narrow.", "The ground state's values with spin–orbit coupling are our DFT code's without it, plus the changes that VASP finds in r²SCAN, since our DFT code can't add it with our PAW files that hold 4f electrons in the core."], "caution": "Some of these results are doubtful; see the notes after them.", "values": {"refractive_index_at_long_wavelengths": 2.87, "electronic_permittivity": 8.25, "refractive_index_at_589_nm": 3.23, "refractive_index_at_589_nm_by_polarisation": {"along a": 3.15, "along b": 3.16, "perpendicular to the ab plane": 3.39}, "birefringence_at_long_wavelengths": 0.145, "birefringence_at_589_nm": 0.241, "abbe_number": null, "onset_of_direct_absorption_at_1_per_μm_eV": 2.36, "onset_above_band_gap_eV": 1.15, "onset_of_direct_absorption_at_10_per_μm_eV": 2.95, "direct_absorption_at_589_nm_per_μm": 0.28, "efficiency_of_an_ideal_solar_cell_0.5_μm_thick_by_direct_absorption_percent": 7.7}, "structure": {"cell": {"a": 6.894, "b": 11.935, "c": 8.013, "beta": 106.66}, "sites": [["Tl", "2a", 0, 0, 0], ["Tl", "4g", 0, 0.3362, 0], ["Tm", "2d", 0, 0.5, 0.5], ["Sc", "4h", 0, 0.1668, 0.5], ["Se", "4i", 0.2234, 0, 0.6964], ["Se", "8j", 0.2374, 0.3289, 0.699]], "relaxed_in": "r²SCAN+rVV10", "starting_structure": "a calculated one from the Alexandria database"}, "ground_state": {"method": "r²SCAN+rVV10", "program": "our DFT code", "energy_above_hull_meV_per_atom": 3, "magnetic_order_without_4f_moments": "none"}, "notes_on_the_results": {"notes": ["Every transition is moved up by 0.37 eV, which makes the least direct gap 1.78 eV, as in HSE06. The band gap in HSE06 is 1.20 eV, and without phonons nothing is absorbed between the two.", "The transition across r²SCAN+rVV10's least direct gap, at the zone-boundary point k = (0, 0, 0.5), is forbidden or nearly so: its Kane energy 2|p|²/m is under 0.01 eV. The first transition at that point whose mean Kane energy is 1 eV or more lies 1.23 eV higher.", "Direct absorption that is under 1 per μm, but can still matter in a thick piece, begins at the least direct gap of 1.78 eV.", "Some polarisation reaches 1 per μm at 2.18 eV, and at 2.64 eV all of them do, a spread of 0.46 eV. The first polarisation lies perpendicular to the ab plane and the last along a, 90° apart.", "Up to 9 eV, the mean ε₂, smoothed by 0.1 eV, has a peak of 16 at 4.5 eV.", "Light of 589 nm lies above the direct gap, so the index there is the real part of a complex one, which we haven't tested and which can change fast with the wavelength. The mean index rises by 0.3663 from 656 to 486 nm, for an Abbe number of 6.1, which doesn't count, since the crystal absorbs at or near those wavelengths.", "Sunlight (AM1.5G) offers 39.8 mA/cm² above the band gap of 1.20 eV, of which a film 500 nm thick on a mirror, with no reflection at its front, absorbs 9.7 by direct transitions. With only the radiative loss of a perfect absorber with that gap, a film's efficiency would be 7.7%. With so indirect a gap a real film also absorbs with a phonon's help, as silicon does, and could be far more efficient.", "Spin–orbit coupling, which is left out, narrows the least direct gap by an estimated 0.17 eV, and may move the onsets by as much. The absorption at 589 nm could then be much stronger."]}, "run_times": {"this_property": ["Our DFT code, HSE06 single point with band energies (12 atoms, 48 k-points, bands at 3 k-points): 3.4 min on 16 vCPUs (Intel Xeon).", "Our DFT code, r²SCAN+rVV10 single point with independent-particle optics (12 atoms, 63 k-points, 157 bands, k·p interpolation between the k-points): 2.5 min on 4 vCPUs (Intel Xeon).", "Our DFT code, r²SCAN+rVV10 single point with independent-particle optics (12 atoms, 63 k-points, 1 k-point for the optics, 34 empty bands): 43 s on 4 vCPUs (Intel Xeon).", "Together these used 67 vCPU-minutes."]}}